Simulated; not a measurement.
{"series": "A molecule breaks one of a surface atom's bonds (the etchant: H₂O; the proton's relay: none; the atom's end groups: (CH₃); the atom's bonds to the solid: 3; the kind of bond: an end group's)", "what_changes": "the surface and its site", "about": "These values are gathered from the members' own records, and the series may have further members that aren't given here. A pair of members is compared in the methods that have both. The methods disagree on it if two put it in opposite orders, each by more than any stated margin, and it's otherwise too close to tell if one is within that margin. Signs are counted likewise. A percentage is null where the mean size is within the margin. Agreement between methods doesn't show that they're right.", "quantities": [{"quantity": "the barrier from the lowest earlier minimum on the surface to the saddle, in eV", "methods_and_checks": ["Plane-wave PAW DFT on slabs in VASP 6.6.1, with no zero-point terms. A learned potential proposed the structures, r²SCAN+rVV10 converged them, and any other method is a single point on those. Where 17 saddles from the same search were set against experiments, mostly for small molecules on silicon and metals, r²SCAN+rVV10's energy from the gas was off by 0.38 eV on average (70% of their mean size), and too low in 16. Against seven measured activation energies of eliminations from silanes, halodisilanes and germanes in the gas, r²SCAN+rVV10 with zero-point terms was off by 0.18 eV on average (8%), and missed our mark on the changes between like reactions (0.28 eV off, or about 100% of their mean size). On those molecules ωB97M-V (7%) and CCSD(T) (5%) met our marks. The highest step of one atom's removal didn't predict the measured activation energies of eight whole etches of Si and SiO₂, and missed our mark. Three of those, all by halogens or their atoms, had a stage for which no path to a stable product was found, and the other five were off by 0.8 eV on average (about 80%). These checks, and any counts of repeated searches, are from calculations in our DFT code, another code. The quickest 26 of 28 steps that were searched afresh in both codes had the same sort of outcome, though in one a search found only a part of the path. Their r²SCAN+rVV10 barriers and other energies differed by a mean 0.018 eV (under 2%), and by at most 0.05 eV but for two reaction energies (0.13 and 0.28 eV), whose searches probably found different products. The other 2 weren't compared. RPBE has no dispersion term, so can put a state that dispersion binds, as it does a large adsorbed molecule, far too high. The methods' agreement is therefore also counted without it. A value “on a cluster” is a hybrid's on the slab, corrected to the named method on a cluster that is cut from it, and so isn't independent of that hybrid's."], "members": [{"member": "amorphous SiO₂ with 4.1 Si–CH₃ per nm²; site 1; (*O)₃Si(CH₃); bond to CH₃", "note": "Its own record lists a doubt. Its layer is crowded, and the value includes that strain or its relief.", "r²SCAN+rVV10": 2.04, "CCSD(T) on a cluster": 2.34, "HSE06-D3(BJ)": 2.17, "rev-vdW-DF2": 2.0, "RPBE": 2.16, "ωB97M-V on a cluster": 2.24}, {"member": "amorphous SiO₂ with 4.1 Si–CH₃ per nm²; site 3; (*O)₃Si(CH₃); bond to CH₃", "note": "Its own record lists a doubt. Its layer is crowded, and the value includes that strain or its relief.", "r²SCAN+rVV10": 2.2, "HSE06-D3(BJ)": 2.3, "rev-vdW-DF2": 2.15, "RPBE": 2.15}, {"member": "α-cristobalite SiO₂(101) with 4.9 Si–CH₃ per nm²; site 1; (*O)₃Si(CH₃); bond to CH₃", "r²SCAN+rVV10": 2.3, "CCSD(T) on a cluster": 2.54, "HSE06-D3(BJ)": 2.37, "rev-vdW-DF2": 2.23, "RPBE": 2.31, "ωB97M-V on a cluster": 2.45}, {"member": "α-cristobalite SiO₂(101) with 4.9 single silanols per nm²; site 1; (*O)₃Si(CH₃); bond to CH₃", "r²SCAN+rVV10": 2.3, "CCSD(T) on a cluster": 2.62, "HSE06-D3(BJ)": 2.44, "rev-vdW-DF2": 2.23, "RPBE": 2.48, "ωB97M-V on a cluster": 2.49}, {"member": "β-Si₃N₄(0001) with 6.0 NH₂ and 6.0 NH per nm²; site 1; (*N)₂(*NH)Si(CH₃); bond to CH₃", "note": "Its own record lists a doubt. A proton is held on the way by the surface's own N, so the surface helps this path as a base or a relay would. ", "r²SCAN+rVV10": 2.72, "CCSD(T) on a cluster": 2.85, "HSE06-D3(BJ)": 2.76, "rev-vdW-DF2": 2.56, "RPBE": 2.76, "ωB97M-V on a cluster": 2.82}], "agreement": {"margin": 0.03, "all methods but CCSD(T) on a cluster and RPBE and ωB97M-V on a cluster": {"on_each_member's_sign": {"agree": 5, "disagree": 0}, "on_each_pair's_order": {"agree": 9, "disagree": 0, "too_close_to_tell": 1}}, "all methods": {"on_each_member's_sign": {"agree": 5, "disagree": 0}, "on_each_pair's_order": {"agree": 8, "disagree": 0, "too_close_to_tell": 2}}, "HSE06-D3(BJ) against r²SCAN+rVV10": {"on_each_member's_sign": {"agree": 5, "disagree": 0}, "on_each_pair's_order": {"agree": 9, "disagree": 0, "too_close_to_tell": 1}, "mean_difference": 0.096, "mean_absolute_difference_as_percent_of_the_mean_size": 4.2, "mean_absolute_difference_in_changes_between_members_as_percent_of_their_mean_size": 17.8}, "rev-vdW-DF2 against r²SCAN+rVV10": {"on_each_member's_sign": {"agree": 5, "disagree": 0}, "on_each_pair's_order": {"agree": 9, "disagree": 0, "too_close_to_tell": 1}, "mean_difference": -0.078, "mean_absolute_difference_as_percent_of_the_mean_size": 3.4, "mean_absolute_difference_in_changes_between_members_as_percent_of_their_mean_size": 17.8}, "RPBE against r²SCAN+rVV10": {"on_each_member's_sign": {"agree": 5, "disagree": 0}, "on_each_pair's_order": {"agree": 8, "disagree": 0, "too_close_to_tell": 2}, "mean_difference": 0.06, "mean_absolute_difference_as_percent_of_the_mean_size": 3.5, "mean_absolute_difference_in_changes_between_members_as_percent_of_their_mean_size": 39.0}, "CCSD(T) on a cluster against r²SCAN+rVV10": {"on_each_member's_sign": {"agree": 4, "disagree": 0}, "on_each_pair's_order": {"agree": 5, "disagree": 0, "too_close_to_tell": 1}, "mean_difference": 0.248, "mean_absolute_difference_as_percent_of_the_mean_size": 10.6, "mean_absolute_difference_in_changes_between_members_as_percent_of_their_mean_size": 30.9}, "ωB97M-V on a cluster against r²SCAN+rVV10": {"on_each_member's_sign": {"agree": 4, "disagree": 0}, "on_each_pair's_order": {"agree": 5, "disagree": 0, "too_close_to_tell": 1}, "mean_difference": 0.16, "mean_absolute_difference_as_percent_of_the_mean_size": 6.8, "mean_absolute_difference_in_changes_between_members_as_percent_of_their_mean_size": 16.7}}}, {"quantity": "the largest rise on the whole way from the reactants to the products, any desorption included, in eV", "methods_and_checks": ["Plane-wave PAW DFT on slabs in VASP 6.6.1, with no zero-point terms. A learned potential proposed the structures, r²SCAN+rVV10 converged them, and any other method is a single point on those. Where 17 saddles from the same search were set against experiments, mostly for small molecules on silicon and metals, r²SCAN+rVV10's energy from the gas was off by 0.38 eV on average (70% of their mean size), and too low in 16. Against seven measured activation energies of eliminations from silanes, halodisilanes and germanes in the gas, r²SCAN+rVV10 with zero-point terms was off by 0.18 eV on average (8%), and missed our mark on the changes between like reactions (0.28 eV off, or about 100% of their mean size). On those molecules ωB97M-V (7%) and CCSD(T) (5%) met our marks. The highest step of one atom's removal didn't predict the measured activation energies of eight whole etches of Si and SiO₂, and missed our mark. Three of those, all by halogens or their atoms, had a stage for which no path to a stable product was found, and the other five were off by 0.8 eV on average (about 80%). These checks, and any counts of repeated searches, are from calculations in our DFT code, another code. The quickest 26 of 28 steps that were searched afresh in both codes had the same sort of outcome, though in one a search found only a part of the path. Their r²SCAN+rVV10 barriers and other energies differed by a mean 0.018 eV (under 2%), and by at most 0.05 eV but for two reaction energies (0.13 and 0.28 eV), whose searches probably found different products. The other 2 weren't compared. RPBE has no dispersion term, so can put a state that dispersion binds, as it does a large adsorbed molecule, far too high. The methods' agreement is therefore also counted without it. A value “on a cluster” is a hybrid's on the slab, corrected to the named method on a cluster that is cut from it, and so isn't independent of that hybrid's."], "members": [{"member": "amorphous SiO₂ with 4.1 Si–CH₃ per nm²; site 1; (*O)₃Si(CH₃); bond to CH₃", "note": "Its own record lists a doubt. Its layer is crowded, and the value includes that strain or its relief.", "r²SCAN+rVV10": 2.04, "CCSD(T) on a cluster": 2.34, "HSE06-D3(BJ)": 2.17, "rev-vdW-DF2": 2.0, "RPBE": 2.16, "ωB97M-V on a cluster": 2.24}, {"member": "amorphous SiO₂ with 4.1 Si–CH₃ per nm²; site 3; (*O)₃Si(CH₃); bond to CH₃", "note": "Its own record lists a doubt. Its layer is crowded, and the value includes that strain or its relief.", "r²SCAN+rVV10": 2.2, "HSE06-D3(BJ)": 2.3, "rev-vdW-DF2": 2.15, "RPBE": 2.15}, {"member": "α-cristobalite SiO₂(101) with 4.9 Si–CH₃ per nm²; site 1; (*O)₃Si(CH₃); bond to CH₃", "r²SCAN+rVV10": 2.3, "CCSD(T) on a cluster": 2.54, "HSE06-D3(BJ)": 2.37, "rev-vdW-DF2": 2.23, "RPBE": 2.42, "ωB97M-V on a cluster": 2.45}, {"member": "α-cristobalite SiO₂(101) with 4.9 single silanols per nm²; site 1; (*O)₃Si(CH₃); bond to CH₃", "r²SCAN+rVV10": 2.3, "CCSD(T) on a cluster": 2.62, "HSE06-D3(BJ)": 2.44, "rev-vdW-DF2": 2.23, "RPBE": 2.48, "ωB97M-V on a cluster": 2.49}, {"member": "β-Si₃N₄(0001) with 6.0 NH₂ and 6.0 NH per nm²; site 1; (*N)₂(*NH)Si(CH₃); bond to CH₃", "note": "Its own record lists a doubt. A proton is held on the way by the surface's own N, so the surface helps this path as a base or a relay would. ", "r²SCAN+rVV10": 2.72, "CCSD(T) on a cluster": 2.85, "HSE06-D3(BJ)": 2.76, "rev-vdW-DF2": 2.56, "RPBE": 2.76, "ωB97M-V on a cluster": 2.82}], "agreement": {"margin": 0.03, "all methods but CCSD(T) on a cluster and RPBE and ωB97M-V on a cluster": {"on_each_member's_sign": {"agree": 5, "disagree": 0}, "on_each_pair's_order": {"agree": 9, "disagree": 0, "too_close_to_tell": 1}}, "all methods": {"on_each_member's_sign": {"agree": 5, "disagree": 0}, "on_each_pair's_order": {"agree": 8, "disagree": 0, "too_close_to_tell": 2}}, "HSE06-D3(BJ) against r²SCAN+rVV10": {"on_each_member's_sign": {"agree": 5, "disagree": 0}, "on_each_pair's_order": {"agree": 9, "disagree": 0, "too_close_to_tell": 1}, "mean_difference": 0.096, "mean_absolute_difference_as_percent_of_the_mean_size": 4.2, "mean_absolute_difference_in_changes_between_members_as_percent_of_their_mean_size": 17.8}, "rev-vdW-DF2 against r²SCAN+rVV10": {"on_each_member's_sign": {"agree": 5, "disagree": 0}, "on_each_pair's_order": {"agree": 9, "disagree": 0, "too_close_to_tell": 1}, "mean_difference": -0.078, "mean_absolute_difference_as_percent_of_the_mean_size": 3.4, "mean_absolute_difference_in_changes_between_members_as_percent_of_their_mean_size": 17.8}, "RPBE against r²SCAN+rVV10": {"on_each_member's_sign": {"agree": 5, "disagree": 0}, "on_each_pair's_order": {"agree": 8, "disagree": 0, "too_close_to_tell": 2}, "mean_difference": 0.082, "mean_absolute_difference_as_percent_of_the_mean_size": 4.4, "mean_absolute_difference_in_changes_between_members_as_percent_of_their_mean_size": 37.0}, "CCSD(T) on a cluster against r²SCAN+rVV10": {"on_each_member's_sign": {"agree": 4, "disagree": 0}, "on_each_pair's_order": {"agree": 5, "disagree": 0, "too_close_to_tell": 1}, "mean_difference": 0.248, "mean_absolute_difference_as_percent_of_the_mean_size": 10.6, "mean_absolute_difference_in_changes_between_members_as_percent_of_their_mean_size": 30.9}, "ωB97M-V on a cluster against r²SCAN+rVV10": {"on_each_member's_sign": {"agree": 4, "disagree": 0}, "on_each_pair's_order": {"agree": 5, "disagree": 0, "too_close_to_tell": 1}, "mean_difference": 0.16, "mean_absolute_difference_as_percent_of_the_mean_size": 6.8, "mean_absolute_difference_in_changes_between_members_as_percent_of_their_mean_size": 16.7}}}, {"quantity": "the saddle's energy from the gas, in eV", "methods_and_checks": ["Plane-wave PAW DFT on slabs in VASP 6.6.1, with no zero-point terms. A learned potential proposed the structures, r²SCAN+rVV10 converged them, and any other method is a single point on those. Where 17 saddles from the same search were set against experiments, mostly for small molecules on silicon and metals, r²SCAN+rVV10's energy from the gas was off by 0.38 eV on average (70% of their mean size), and too low in 16. Against seven measured activation energies of eliminations from silanes, halodisilanes and germanes in the gas, r²SCAN+rVV10 with zero-point terms was off by 0.18 eV on average (8%), and missed our mark on the changes between like reactions (0.28 eV off, or about 100% of their mean size). On those molecules ωB97M-V (7%) and CCSD(T) (5%) met our marks. The highest step of one atom's removal didn't predict the measured activation energies of eight whole etches of Si and SiO₂, and missed our mark. Three of those, all by halogens or their atoms, had a stage for which no path to a stable product was found, and the other five were off by 0.8 eV on average (about 80%). These checks, and any counts of repeated searches, are from calculations in our DFT code, another code. The quickest 26 of 28 steps that were searched afresh in both codes had the same sort of outcome, though in one a search found only a part of the path. Their r²SCAN+rVV10 barriers and other energies differed by a mean 0.018 eV (under 2%), and by at most 0.05 eV but for two reaction energies (0.13 and 0.28 eV), whose searches probably found different products. The other 2 weren't compared. RPBE has no dispersion term, so can put a state that dispersion binds, as it does a large adsorbed molecule, far too high. The methods' agreement is therefore also counted without it. A value “on a cluster” is a hybrid's on the slab, corrected to the named method on a cluster that is cut from it, and so isn't independent of that hybrid's."], "members": [{"member": "amorphous SiO₂ with 4.1 Si–CH₃ per nm²; site 1; (*O)₃Si(CH₃); bond to CH₃", "note": "Its own record lists a doubt. Its layer is crowded, and the value includes that strain or its relief.", "r²SCAN+rVV10": 1.67, "CCSD(T) on a cluster": 2.01, "HSE06-D3(BJ)": 1.82, "rev-vdW-DF2": 1.66, "RPBE": 2.11, "ωB97M-V on a cluster": 1.89}, {"member": "amorphous SiO₂ with 4.1 Si–CH₃ per nm²; site 3; (*O)₃Si(CH₃); bond to CH₃", "note": "Its own record lists a doubt. Its layer is crowded, and the value includes that strain or its relief.", "r²SCAN+rVV10": 1.76, "CCSD(T) on a cluster": 2.07, "HSE06-D3(BJ)": 1.89, "rev-vdW-DF2": 1.74, "RPBE": 2.14, "ωB97M-V on a cluster": 1.95}, {"member": "α-cristobalite SiO₂(101) with 4.9 Si–CH₃ per nm²; site 1; (*O)₃Si(CH₃); bond to CH₃", "r²SCAN+rVV10": 1.9, "CCSD(T) on a cluster": 2.24, "HSE06-D3(BJ)": 2.05, "rev-vdW-DF2": 1.9, "RPBE": 2.42, "ωB97M-V on a cluster": 2.13}, {"member": "α-cristobalite SiO₂(101) with 4.9 single silanols per nm²; site 1; (*O)₃Si(CH₃); bond to CH₃", "r²SCAN+rVV10": 1.58, "CCSD(T) on a cluster": 1.91, "HSE06-D3(BJ)": 1.73, "rev-vdW-DF2": 1.57, "RPBE": 2.1, "ωB97M-V on a cluster": 1.79}, {"member": "β-Si₃N₄(0001) with 6.0 NH₂ and 6.0 NH per nm²; site 1; (*N)₂(*NH)Si(CH₃); bond to CH₃", "note": "Its own record lists a doubt. A proton is held on the way by the surface's own N, so the surface helps this path as a base or a relay would. ", "r²SCAN+rVV10": 2.16, "CCSD(T) on a cluster": 2.37, "HSE06-D3(BJ)": 2.27, "rev-vdW-DF2": 2.1, "RPBE": 2.69, "ωB97M-V on a cluster": 2.33}], "agreement": {"margin": 0.03, "all methods but CCSD(T) on a cluster and RPBE and ωB97M-V on a cluster": {"on_each_member's_sign": {"agree": 5, "disagree": 0}, "on_each_pair's_order": {"agree": 10, "disagree": 0}}, "all methods": {"on_each_member's_sign": {"agree": 5, "disagree": 0}, "on_each_pair's_order": {"agree": 8, "disagree": 0, "too_close_to_tell": 2}}, "HSE06-D3(BJ) against r²SCAN+rVV10": {"on_each_member's_sign": {"agree": 5, "disagree": 0}, "on_each_pair's_order": {"agree": 10, "disagree": 0}, "mean_difference": 0.138, "mean_absolute_difference_as_percent_of_the_mean_size": 7.6, "mean_absolute_difference_in_changes_between_members_as_percent_of_their_mean_size": 7.2}, "rev-vdW-DF2 against r²SCAN+rVV10": {"on_each_member's_sign": {"agree": 5, "disagree": 0}, "on_each_pair's_order": {"agree": 10, "disagree": 0}, "mean_difference": -0.02, "mean_absolute_difference_as_percent_of_the_mean_size": 1.1, "mean_absolute_difference_in_changes_between_members_as_percent_of_their_mean_size": 9.4}, "CCSD(T) on a cluster against r²SCAN+rVV10": {"on_each_member's_sign": {"agree": 5, "disagree": 0}, "on_each_pair's_order": {"agree": 10, "disagree": 0}, "mean_difference": 0.306, "mean_absolute_difference_as_percent_of_the_mean_size": 16.9, "mean_absolute_difference_in_changes_between_members_as_percent_of_their_mean_size": 20.9}, "RPBE against r²SCAN+rVV10": {"on_each_member's_sign": {"agree": 5, "disagree": 0}, "on_each_pair's_order": {"agree": 8, "disagree": 0, "too_close_to_tell": 2}, "mean_difference": 0.478, "mean_absolute_difference_as_percent_of_the_mean_size": 26.4, "mean_absolute_difference_in_changes_between_members_as_percent_of_their_mean_size": 27.3}, "ωB97M-V on a cluster against r²SCAN+rVV10": {"on_each_member's_sign": {"agree": 5, "disagree": 0}, "on_each_pair's_order": {"agree": 10, "disagree": 0}, "mean_difference": 0.204, "mean_absolute_difference_as_percent_of_the_mean_size": 11.2, "mean_absolute_difference_in_changes_between_members_as_percent_of_their_mean_size": 10.8}}}, {"quantity": "the adsorption energy, in eV", "methods_and_checks": ["Plane-wave PAW DFT on slabs in VASP 6.6.1, with no zero-point terms. A learned potential proposed the structures, r²SCAN+rVV10 converged them, and any other method is a single point on those. Where 17 saddles from the same search were set against experiments, mostly for small molecules on silicon and metals, r²SCAN+rVV10's energy from the gas was off by 0.38 eV on average (70% of their mean size), and too low in 16. Against seven measured activation energies of eliminations from silanes, halodisilanes and germanes in the gas, r²SCAN+rVV10 with zero-point terms was off by 0.18 eV on average (8%), and missed our mark on the changes between like reactions (0.28 eV off, or about 100% of their mean size). On those molecules ωB97M-V (7%) and CCSD(T) (5%) met our marks. The highest step of one atom's removal didn't predict the measured activation energies of eight whole etches of Si and SiO₂, and missed our mark. Three of those, all by halogens or their atoms, had a stage for which no path to a stable product was found, and the other five were off by 0.8 eV on average (about 80%). These checks, and any counts of repeated searches, are from calculations in our DFT code, another code. The quickest 26 of 28 steps that were searched afresh in both codes had the same sort of outcome, though in one a search found only a part of the path. Their r²SCAN+rVV10 barriers and other energies differed by a mean 0.018 eV (under 2%), and by at most 0.05 eV but for two reaction energies (0.13 and 0.28 eV), whose searches probably found different products. The other 2 weren't compared. RPBE has no dispersion term, so can put a state that dispersion binds, as it does a large adsorbed molecule, far too high. The methods' agreement is therefore also counted without it. A value “on a cluster” is a hybrid's on the slab, corrected to the named method on a cluster that is cut from it, and so isn't independent of that hybrid's."], "members": [{"member": "amorphous SiO₂ with 4.1 Si–CH₃ per nm²; site 1; (*O)₃Si(CH₃); bond to CH₃", "note": "Its own record lists a doubt. Its layer is crowded, and the value includes that strain or its relief.", "r²SCAN+rVV10": -0.38, "CCSD(T) on a cluster": -0.33, "HSE06-D3(BJ)": -0.35, "rev-vdW-DF2": -0.33, "RPBE": -0.05, "ωB97M-V on a cluster": -0.34}, {"member": "amorphous SiO₂ with 4.1 Si–CH₃ per nm²; site 3; (*O)₃Si(CH₃); bond to CH₃", "note": "Its own record lists a doubt. Its layer is crowded, and the value includes that strain or its relief.", "r²SCAN+rVV10": -0.44, "HSE06-D3(BJ)": -0.41, "rev-vdW-DF2": -0.41, "RPBE": -0.01}, {"member": "α-cristobalite SiO₂(101) with 4.9 Si–CH₃ per nm²; site 1; (*O)₃Si(CH₃); bond to CH₃", "r²SCAN+rVV10": -0.41, "CCSD(T) on a cluster": -0.3, "HSE06-D3(BJ)": -0.32, "rev-vdW-DF2": -0.33, "RPBE": 0.11, "ωB97M-V on a cluster": -0.33}, {"member": "α-cristobalite SiO₂(101) with 4.9 single silanols per nm²; site 1; (*O)₃Si(CH₃); bond to CH₃", "r²SCAN+rVV10": -0.72, "CCSD(T) on a cluster": -0.7, "HSE06-D3(BJ)": -0.71, "rev-vdW-DF2": -0.66, "RPBE": -0.38, "ωB97M-V on a cluster": -0.71}, {"member": "β-Si₃N₄(0001) with 6.0 NH₂ and 6.0 NH per nm²; site 1; (*N)₂(*NH)Si(CH₃); bond to CH₃", "note": "Its own record lists a doubt.", "r²SCAN+rVV10": -0.56, "CCSD(T) on a cluster": -0.48, "HSE06-D3(BJ)": -0.49, "rev-vdW-DF2": -0.47, "RPBE": -0.07, "ωB97M-V on a cluster": -0.49}], "agreement": {"margin": 0.03, "all methods but CCSD(T) on a cluster and RPBE and ωB97M-V on a cluster": {"on_each_member's_sign": {"agree": 5, "disagree": 0}, "on_each_pair's_order": {"agree": 8, "disagree": 0, "too_close_to_tell": 2}}, "all methods": {"on_each_member's_sign": {"agree": 3, "disagree": 1, "too_close_to_tell": 1}, "on_each_pair's_order": {"agree": 6, "disagree": 1, "too_close_to_tell": 3}}, "HSE06-D3(BJ) against r²SCAN+rVV10": {"on_each_member's_sign": {"agree": 5, "disagree": 0}, "on_each_pair's_order": {"agree": 8, "disagree": 0, "too_close_to_tell": 2}, "mean_difference": 0.046, "mean_absolute_difference_as_percent_of_the_mean_size": 9.2, "mean_absolute_difference_in_changes_between_members_as_percent_of_their_mean_size": 24.1}, "rev-vdW-DF2 against r²SCAN+rVV10": {"on_each_member's_sign": {"agree": 5, "disagree": 0}, "on_each_pair's_order": {"agree": 8, "disagree": 0, "too_close_to_tell": 2}, "mean_difference": 0.062, "mean_absolute_difference_as_percent_of_the_mean_size": 12.4, "mean_absolute_difference_in_changes_between_members_as_percent_of_their_mean_size": 18.1}, "RPBE against r²SCAN+rVV10": {"on_each_member's_sign": {"agree": 3, "disagree": 1, "too_close_to_tell": 1}, "on_each_pair's_order": {"agree": 6, "disagree": 1, "too_close_to_tell": 3}, "mean_difference": 0.422, "mean_absolute_difference_as_percent_of_the_mean_size": 84.1, "mean_absolute_difference_in_changes_between_members_as_percent_of_their_mean_size": 63.9}, "CCSD(T) on a cluster against r²SCAN+rVV10": {"on_each_member's_sign": {"agree": 4, "disagree": 0}, "on_each_pair's_order": {"agree": 5, "disagree": 0, "too_close_to_tell": 1}, "mean_difference": 0.065, "mean_absolute_difference_as_percent_of_the_mean_size": 12.6, "mean_absolute_difference_in_changes_between_members_as_percent_of_their_mean_size": 25.6}, "ωB97M-V on a cluster against r²SCAN+rVV10": {"on_each_member's_sign": {"agree": 4, "disagree": 0}, "on_each_pair's_order": {"agree": 5, "disagree": 0, "too_close_to_tell": 1}, "mean_difference": 0.05, "mean_absolute_difference_as_percent_of_the_mean_size": 9.7, "mean_absolute_difference_in_changes_between_members_as_percent_of_their_mean_size": 20.5}}}, {"quantity": "the reaction energy, in eV", "methods_and_checks": ["Plane-wave PAW DFT on slabs in VASP 6.6.1, with no zero-point terms. A learned potential proposed the structures, r²SCAN+rVV10 converged them, and any other method is a single point on those. Where 17 saddles from the same search were set against experiments, mostly for small molecules on silicon and metals, r²SCAN+rVV10's energy from the gas was off by 0.38 eV on average (70% of their mean size), and too low in 16. Against seven measured activation energies of eliminations from silanes, halodisilanes and germanes in the gas, r²SCAN+rVV10 with zero-point terms was off by 0.18 eV on average (8%), and missed our mark on the changes between like reactions (0.28 eV off, or about 100% of their mean size). On those molecules ωB97M-V (7%) and CCSD(T) (5%) met our marks. The highest step of one atom's removal didn't predict the measured activation energies of eight whole etches of Si and SiO₂, and missed our mark. Three of those, all by halogens or their atoms, had a stage for which no path to a stable product was found, and the other five were off by 0.8 eV on average (about 80%). These checks, and any counts of repeated searches, are from calculations in our DFT code, another code. The quickest 26 of 28 steps that were searched afresh in both codes had the same sort of outcome, though in one a search found only a part of the path. Their r²SCAN+rVV10 barriers and other energies differed by a mean 0.018 eV (under 2%), and by at most 0.05 eV but for two reaction energies (0.13 and 0.28 eV), whose searches probably found different products. The other 2 weren't compared. RPBE has no dispersion term, so can put a state that dispersion binds, as it does a large adsorbed molecule, far too high. The methods' agreement is therefore also counted without it. A value “on a cluster” is a hybrid's on the slab, corrected to the named method on a cluster that is cut from it, and so isn't independent of that hybrid's."], "members": [{"member": "amorphous SiO₂ with 4.1 Si–CH₃ per nm²; site 1; (*O)₃Si(CH₃); bond to CH₃", "note": "Its own record lists a doubt. Its layer is crowded, and the value includes that strain or its relief.", "r²SCAN+rVV10": -1.24, "CCSD(T) on a cluster": -1.21, "HSE06-D3(BJ)": -1.13, "rev-vdW-DF2": -1.13, "RPBE": -1.17, "ωB97M-V on a cluster": -1.18}, {"member": "amorphous SiO₂ with 4.1 Si–CH₃ per nm²; site 3; (*O)₃Si(CH₃); bond to CH₃", "note": "Its own record lists a doubt. Its layer is crowded, and the value includes that strain or its relief.", "r²SCAN+rVV10": -1.25, "CCSD(T) on a cluster": -1.22, "HSE06-D3(BJ)": -1.13, "rev-vdW-DF2": -1.13, "RPBE": -1.19, "ωB97M-V on a cluster": -1.18}, {"member": "α-cristobalite SiO₂(101) with 4.9 Si–CH₃ per nm²; site 1; (*O)₃Si(CH₃); bond to CH₃", "r²SCAN+rVV10": -1.21, "CCSD(T) on a cluster": -1.18, "HSE06-D3(BJ)": -1.09, "rev-vdW-DF2": -1.1, "RPBE": -1.14, "ωB97M-V on a cluster": -1.14}, {"member": "α-cristobalite SiO₂(101) with 4.9 single silanols per nm²; site 1; (*O)₃Si(CH₃); bond to CH₃", "r²SCAN+rVV10": -1.19, "CCSD(T) on a cluster": -1.15, "HSE06-D3(BJ)": -1.07, "rev-vdW-DF2": -1.08, "RPBE": -1.06, "ωB97M-V on a cluster": -1.12}, {"member": "β-Si₃N₄(0001) with 6.0 NH₂ and 6.0 NH per nm²; site 1; (*N)₂(*NH)Si(CH₃); bond to CH₃", "note": "Its own record lists a doubt.", "r²SCAN+rVV10": -1.6, "CCSD(T) on a cluster": -1.55, "HSE06-D3(BJ)": -1.48, "rev-vdW-DF2": -1.5, "RPBE": -1.55, "ωB97M-V on a cluster": -1.51}], "agreement": {"margin": 0.03, "all methods but CCSD(T) on a cluster and RPBE and ωB97M-V on a cluster": {"on_each_member's_sign": {"agree": 5, "disagree": 0}, "on_each_pair's_order": {"agree": 6, "disagree": 0, "too_close_to_tell": 4}}, "all methods": {"on_each_member's_sign": {"agree": 5, "disagree": 0}, "on_each_pair's_order": {"agree": 6, "disagree": 0, "too_close_to_tell": 4}}, "HSE06-D3(BJ) against r²SCAN+rVV10": {"on_each_member's_sign": {"agree": 5, "disagree": 0}, "on_each_pair's_order": {"agree": 7, "disagree": 0, "too_close_to_tell": 3}, "mean_difference": 0.118, "mean_absolute_difference_as_percent_of_the_mean_size": 9.1, "mean_absolute_difference_in_changes_between_members_as_percent_of_their_mean_size": 2.3}, "rev-vdW-DF2 against r²SCAN+rVV10": {"on_each_member's_sign": {"agree": 5, "disagree": 0}, "on_each_pair's_order": {"agree": 6, "disagree": 0, "too_close_to_tell": 4}, "mean_difference": 0.11, "mean_absolute_difference_as_percent_of_the_mean_size": 8.5, "mean_absolute_difference_in_changes_between_members_as_percent_of_their_mean_size": 4.7}, "CCSD(T) on a cluster against r²SCAN+rVV10": {"on_each_member's_sign": {"agree": 5, "disagree": 0}, "on_each_pair's_order": {"agree": 7, "disagree": 0, "too_close_to_tell": 3}, "mean_difference": 0.036, "mean_absolute_difference_as_percent_of_the_mean_size": 2.8, "mean_absolute_difference_in_changes_between_members_as_percent_of_their_mean_size": 5.8}, "RPBE against r²SCAN+rVV10": {"on_each_member's_sign": {"agree": 5, "disagree": 0}, "on_each_pair's_order": {"agree": 7, "disagree": 0, "too_close_to_tell": 3}, "mean_difference": 0.076, "mean_absolute_difference_as_percent_of_the_mean_size": 5.9, "mean_absolute_difference_in_changes_between_members_as_percent_of_their_mean_size": 19.8}, "ωB97M-V on a cluster against r²SCAN+rVV10": {"on_each_member's_sign": {"agree": 5, "disagree": 0}, "on_each_pair's_order": {"agree": 7, "disagree": 0, "too_close_to_tell": 3}, "mean_difference": 0.072, "mean_absolute_difference_as_percent_of_the_mean_size": 5.5, "mean_absolute_difference_in_changes_between_members_as_percent_of_their_mean_size": 7.0}}}]}